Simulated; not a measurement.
{"material": "amorphous Dy₀.₉Al₀.₁O₁.₅ on GaN", "family": "amorphous insulators on GaN and silicon carbide", "design": {"channel": "GaN", "host": "Dy", "guest": "Al", "share": 0.1, "nitrogen": 0}, "what": "one periodic stack of amorphous Dy₀.₉Al₀.₁O₁.₅ and GaN(0001), with two interfaces", "formula": "Al4Dy38Ga120H18N120O72", "method": "Quenched from the melt with the learned potential PET-MAD, and partly relaxed in r²SCAN (our DFT code) with the channel's inner planes held. The barriers use this stack's line-up, HSE06 edges for the channel, and dielectric-dependent PBE0 edges for the vibrating glass. The channel is two mirrored halves, whose backs are capped with hydrogen and face each other across a gap.", "check_against_measurements": {"summary": "Barriers for holes were compared with 18 photoemission values from three groups, mostly of simple oxides on GaN. A change of insulator within one group's values was 0.63 eV off, against 1.03 eV for predicting no change, but among the metal oxides alone it was hardly better than predicting no change. Barriers for electrons failed the same check (1.6 eV off, no better than no change), and oxynitrides, the interface's own dipole and the other properties are unchecked.", "properties": {"barrier for holes": {"bar": "missed, with an error in a change of 0.63 eV, where 0.5 was allowed and predicting no change gives 1.03", "least_change_taken_as_resolved": "0.65 eV"}}, "failed": {"barrier for electrons": "an error in a change of 1.63 eV, against a bar of 0.50 and 1.60 for predicting no change"}}, "known_limit": "Against 12 measured cases on GaN and SiC, ten of this method's conduction edges were within about 0.8 eV, as often high as low. MgO's was about 3 eV too low, and that of an oxide of Al and Ti 1.5 eV too high. So a change in the barrier for electrons between insulators was no better than predicting none. Where our DFT code holds a lanthanide's 4f shell in the core, it uses pslibrary's PAW files with an added f projector. That projector was set by agreement with VASP, so a repeat in VASP isn't wholly independent.", "caveats": ["The learned potential treated Dy as Y. DFT has Dy with its 4f shell in the core, so the edges leave out any 4f levels.", "By our own rule, a cell is partly crystallised if its cations' strongest Bragg peak is over half a perfect crystal's. Glassy ones have 0.15 to 0.4 of it, and some lie between.", "The hybrid's gaps of these glasses can miss those of real films by about 2 eV either way. Silica's is 9.9 eV against a measured 8.9 (Afanas'ev and Stesmans, 2000), and MgO's barriers on GaN are 2.3 eV for holes and 0.1 for electrons, against a measured 1.2 and 2.8 (Supardan and colleagues, 2019)."], "quench_ps": 13.8, "partly_crystallised": false, "strongest_bragg_peak_of_the_cations": 0.416, "barriers_ev": {"electrons": 1.627, "holes": 0.813}, "r2scan_gap_at_one_k_point_ev": 2.21, "largest_force_left_ev_angstrom": 0.083, "structure_from_learned_potential": {"lattice_angstrom": [[9.567, 5.524, 0.0], [-9.567, 5.524, 0.0], [0.0, 0.0, 47.349]], "sites_fractional": [["Ga", 0.0031, 0.506, 0.5937], ["Ga", 0.1662, 0.8335, 0.5972], ["Ga", 0.0007, 0.9975, 0.5938], ["Ga", 0.1711, 0.3332, 0.5961], ["Ga", 0.3331, 0.6688, 0.5921], ["Ga", 0.3396, 0.1706, 0.5923], ["Ga", 0.5038, 0.4965, 0.5916], ["Ga", 0.6666, 0.8314, 0.5944], ["Ga", 0.4992, 0.998, 0.5853], ["Ga", 0.6732, 0.3386, 0.5905], ["Ga", 0.8359, 0.6693, 0.5967], ["Ga", 0.8392, 0.1682, 0.5852], ["N", 0.1687, 0.6718, 0.5792], ["N", 0.3329, 0.9993, 0.5796], ["N", 0.1688, 0.1658, 0.58], ["N", 0.3355, 0.5004, 0.5798], ["N", 0.5038, 0.8341, 0.5783], ["N", 0.5035, 0.3319, 0.5773], ["N", 0.6699, 0.6674, 0.5798], ["N", 0.8334, 0.9983, 0.5793], ["N", 0.6693, 0.1662, 0.5786], ["N", 0.8377, 0.5058, 0.5789], ["N", 0.0018, 0.8318, 0.5802], ["N", 0.0046, 0.3372, 0.5796], ["Ga", 0.1668, 0.6683, 0.5384], ["Ga", 0.3299, 0.999, 0.5375], ["Ga", 0.1664, 0.1667, 0.5386], ["Ga", 0.3334, 0.4995, 0.5384], ["Ga", 0.5006, 0.8311, 0.5369], ["Ga", 0.4997, 0.3333, 0.5369], ["Ga", 0.6682, 0.6664, 0.5385], ["Ga", 0.8334, 0.9973, 0.5373], ["Ga", 0.667, 0.168, 0.536], ["Ga", 0.8352, 0.5029, 0.5381], ["Ga", 0.0, 0.8319, 0.5391], ["Ga", 0.0037, 0.3369, 0.5376], ["N", 0.0, 0.5, 0.5242], ["N", 0.1667, 0.8333, 0.5242], ["N", 0.0, 0.0, 0.5242], ["N", 0.1667, 0.3333, 0.5242], ["N", 0.3333, 0.6667, 0.5242], ["N", 0.3333, 0.1667, 0.5242], ["N", 0.5, 0.5, 0.5242], ["N", 0.6667, 0.8333, 0.5242], ["N", 0.5, 0.0, 0.5242], ["N", 0.6667, 0.3333, 0.5242], ["N", 0.8333, 0.6667, 0.5242], ["N", 0.8333, 0.1667, 0.5242], ["Ga", 0.0, 0.5, 0.4829], ["Ga", 0.1667, 0.8333, 0.4829], ["Ga", 0.0, 0.0, 0.4829], ["Ga", 0.1667, 0.3333, 0.4829], ["Ga", 0.3333, 0.6667, 0.4829], ["Ga", 0.3333, 0.1667, 0.4829], ["Ga", 0.5, 0.5, 0.4829], ["Ga", 0.6667, 0.8333, 0.4829], ["Ga", 0.5, 0.0, 0.4829], ["Ga", 0.6667, 0.3333, 0.4829], ["Ga", 0.8333, 0.6667, 0.4829], ["Ga", 0.8333, 0.1667, 0.4829], ["N", 0.1667, 0.6667, 0.4694], ["N", 0.3333, 1.0, 0.4694], ["N", 0.1667, 0.1667, 0.4694], ["N", 0.3333, 0.5, 0.4694], ["N", 0.5, 0.8333, 0.4694], ["N", 0.5, 0.3333, 0.4694], ["N", 0.6667, 0.6667, 0.4694], ["N", 0.8333, 1.0, 0.4694], ["N", 0.6667, 0.1667, 0.4694], ["N", 0.8333, 0.5, 0.4694], ["N", 0.0, 0.8333, 0.4694], ["N", 1.0, 0.3333, 0.4694], ["Ga", 0.1667, 0.6667, 0.428], ["Ga", 0.3333, 1.0, 0.428], ["Ga", 0.1667, 0.1667, 0.428], ["Ga", 0.3333, 0.5, 0.428], ["Ga", 0.5, 0.8333, 0.428], ["Ga", 0.5, 0.3333, 0.428], ["Ga", 0.6667, 0.6667, 0.428], ["Ga", 0.8333, 1.0, 0.428], ["Ga", 0.6667, 0.1667, 0.428], ["Ga", 0.8333, 0.5, 0.428], ["Ga", 0.0, 0.8333, 0.428], ["Ga", 1.0, 0.3333, 0.428], ["N", 0.0, 0.5, 0.4145], ["N", 0.1667, 0.8333, 0.4145], ["N", 0.0, 0.0, 0.4145], ["N", 0.1667, 0.3333, 0.4145], ["N", 0.3333, 0.6667, 0.4145], ["N", 0.3333, 0.1667, 0.4145], ["N", 0.5, 0.5, 0.4145], ["N", 0.6667, 0.8333, 0.4145], ["N", 0.5, 0.0, 0.4145], ["N", 0.6667, 0.3333, 0.4145], ["N", 0.8333, 0.6667, 0.4145], ["N", 0.8333, 0.1667, 0.4145], ["Ga", 0.0, 0.5, 0.3732], ["Ga", 0.1667, 0.8333, 0.3732], ["Ga", 0.0, 0.0, 0.3732], ["Ga", 0.1667, 0.3333, 0.3732], ["Ga", 0.3333, 0.6667, 0.3732], ["Ga", 0.3333, 0.1667, 0.3732], ["Ga", 0.5, 0.5, 0.3732], ["Ga", 0.6667, 0.8333, 0.3732], ["Ga", 0.5, 0.0, 0.3732], ["Ga", 0.6667, 0.3333, 0.3732], ["Ga", 0.8333, 0.6667, 0.3732], ["Ga", 0.8333, 0.1667, 0.3732], ["N", 0.1667, 0.6667, 0.3596], ["N", 0.3333, 1.0, 0.3596], ["N", 0.1667, 0.1667, 0.3596], ["N", 0.3333, 0.5, 0.3596], ["N", 0.5, 0.8333, 0.3596], ["N", 0.5, 0.3333, 0.3596], ["N", 0.6667, 0.6667, 0.3596], ["N", 0.8333, 1.0, 0.3596], ["N", 0.6667, 0.1667, 0.3596], ["N", 0.8333, 0.5, 0.3596], ["N", 0.0, 0.8333, 0.3596], ["N", 1.0, 0.3333, 0.3596], ["H", 0.3333, 1.0, 0.3381], ["H", 0.1667, 0.1667, 0.3381], ["H", 0.3333, 0.5, 0.3381], ["H", 0.5, 0.8333, 0.3381], ["H", 0.6667, 0.6667, 0.3381], ["H", 0.6667, 0.1667, 0.3381], ["H", 0.8333, 0.5, 0.3381], ["H", 0.0, 0.8333, 0.3381], ["H", 1.0, 0.3333, 0.3381], ["Ga", 0.9894, 0.4973, 0.9987], ["Ga", 0.1684, 0.8327, 0.0078], ["Ga", 0.998, 0.9983, 0.9994], ["Ga", 0.1742, 0.3484, 0.9983], ["Ga", 0.3306, 0.6715, 0.9989], ["Ga", 0.3222, 0.1688, 0.9991], ["Ga", 0.5085, 0.5021, 0.0003], ["Ga", 0.6578, 0.8283, 0.0001], ["Ga", 0.5101, 0.0042, 0.0001], ["Ga", 0.6669, 0.3287, 0.9997], ["Ga", 0.8358, 0.6744, 0.0003], ["Ga", 0.844, 0.1644, 0.0005], ["N", 0.1598, 0.6614, 0.0142], ["N", 0.3366, 0.0042, 0.0121], ["N", 0.1606, 0.1723, 0.013], ["N", 0.3415, 0.509, 0.0128], ["N", 0.4954, 0.8342, 0.0142], ["N", 0.4968, 0.3265, 0.0132], ["N", 0.6695, 0.6701, 0.0146], ["N", 0.8296, 0.992, 0.0139], ["N", 0.6759, 0.1683, 0.0139], ["N", 0.8271, 0.5016, 0.0133], ["N", 0.0037, 0.8365, 0.0148], ["N", 0.0043, 0.3393, 0.0132], ["Ga", 0.1658, 0.6636, 0.0556], ["Ga", 0.3361, 0.003, 0.0551], ["Ga", 0.1655, 0.1678, 0.0543], ["Ga", 0.3345, 0.501, 0.0542], ["Ga", 0.4996, 0.8331, 0.0549], ["Ga", 0.5, 0.3326, 0.0544], ["Ga", 0.6669, 0.6673, 0.0551], ["Ga", 0.8325, 0.9986, 0.0548], ["Ga", 0.6686, 0.1674, 0.0549], ["Ga", 0.8325, 0.5001, 0.0545], ["Ga", 0.9985, 0.8337, 0.056], ["Ga", 0.001, 0.3341, 0.0544], ["N", 0.0, 0.5, 0.0684], ["N", 0.1667, 0.8333, 0.0684], ["N", 0.0, 0.0, 0.0684], ["N", 0.1667, 0.3333, 0.0684], ["N", 0.3333, 0.6667, 0.0684], ["N", 0.3333, 0.1667, 0.0684], ["N", 0.5, 0.5, 0.0684], ["N", 0.6667, 0.8333, 0.0684], ["N", 0.5, 0.0, 0.0684], ["N", 0.6667, 0.3333, 0.0684], ["N", 0.8333, 0.6667, 0.0684], ["N", 0.8333, 0.1667, 0.0684], ["Ga", 0.0, 0.5, 0.1097], ["Ga", 0.1667, 0.8333, 0.1097], ["Ga", 0.0, 0.0, 0.1097], ["Ga", 0.1667, 0.3333, 0.1097], ["Ga", 0.3333, 0.6667, 0.1097], ["Ga", 0.3333, 0.1667, 0.1097], ["Ga", 0.5, 0.5, 0.1097], ["Ga", 0.6667, 0.8333, 0.1097], ["Ga", 0.5, 0.0, 0.1097], ["Ga", 0.6667, 0.3333, 0.1097], ["Ga", 0.8333, 0.6667, 0.1097], ["Ga", 0.8333, 0.1667, 0.1097], ["N", 0.1667, 0.6667, 0.1232], ["N", 0.3333, 1.0, 0.1232], ["N", 0.1667, 0.1667, 0.1232], ["N", 0.3333, 0.5, 0.1232], ["N", 0.5, 0.8333, 0.1232], ["N", 0.5, 0.3333, 0.1232], ["N", 0.6667, 0.6667, 0.1232], ["N", 0.8333, 1.0, 0.1232], ["N", 0.6667, 0.1667, 0.1232], ["N", 0.8333, 0.5, 0.1232], ["N", 0.0, 0.8333, 0.1232], ["N", 1.0, 0.3333, 0.1232], ["Ga", 0.1667, 0.6667, 0.1646], ["Ga", 0.3333, 1.0, 0.1646], ["Ga", 0.1667, 0.1667, 0.1646], ["Ga", 0.3333, 0.5, 0.1646], ["Ga", 0.5, 0.8333, 0.1646], ["Ga", 0.5, 0.3333, 0.1646], ["Ga", 0.6667, 0.6667, 0.1646], ["Ga", 0.8333, 1.0, 0.1646], ["Ga", 0.6667, 0.1667, 0.1646], ["Ga", 0.8333, 0.5, 0.1646], ["Ga", 0.0, 0.8333, 0.1646], ["Ga", 1.0, 0.3333, 0.1646], ["N", 0.0, 0.5, 0.1781], ["N", 0.1667, 0.8333, 0.1781], ["N", 0.0, 0.0, 0.1781], ["N", 0.1667, 0.3333, 0.1781], ["N", 0.3333, 0.6667, 0.1781], ["N", 0.3333, 0.1667, 0.1781], ["N", 0.5, 0.5, 0.1781], ["N", 0.6667, 0.8333, 0.1781], ["N", 0.5, 0.0, 0.1781], ["N", 0.6667, 0.3333, 0.1781], ["N", 0.8333, 0.6667, 0.1781], ["N", 0.8333, 0.1667, 0.1781], ["Ga", 0.0, 0.5, 0.2194], ["Ga", 0.1667, 0.8333, 0.2194], ["Ga", 0.0, 0.0, 0.2194], ["Ga", 0.1667, 0.3333, 0.2194], ["Ga", 0.3333, 0.6667, 0.2194], ["Ga", 0.3333, 0.1667, 0.2194], ["Ga", 0.5, 0.5, 0.2194], ["Ga", 0.6667, 0.8333, 0.2194], ["Ga", 0.5, 0.0, 0.2194], ["Ga", 0.6667, 0.3333, 0.2194], ["Ga", 0.8333, 0.6667, 0.2194], ["Ga", 0.8333, 0.1667, 0.2194], ["N", 0.1667, 0.6667, 0.2329], ["N", 0.3333, 1.0, 0.2329], ["N", 0.1667, 0.1667, 0.2329], ["N", 0.3333, 0.5, 0.2329], ["N", 0.5, 0.8333, 0.2329], ["N", 0.5, 0.3333, 0.2329], ["N", 0.6667, 0.6667, 0.2329], ["N", 0.8333, 1.0, 0.2329], ["N", 0.6667, 0.1667, 0.2329], ["N", 0.8333, 0.5, 0.2329], ["N", 0.0, 0.8333, 0.2329], ["N", 1.0, 0.3333, 0.2329], ["H", 0.3333, 1.0, 0.2545], ["H", 0.1667, 0.1667, 0.2545], ["H", 0.3333, 0.5, 0.2545], ["H", 0.5, 0.8333, 0.2545], ["H", 0.6667, 0.6667, 0.2545], ["H", 0.6667, 0.1667, 0.2545], ["H", 0.8333, 0.5, 0.2545], ["H", 0.0, 0.8333, 0.2545], ["H", 1.0, 0.3333, 0.2545], ["Dy", 0.0913, 0.18, 0.9386], ["Dy", 0.4486, 0.8711, 0.8094], ["O", 0.6724, 0.3339, 0.6286], ["O", 0.6523, 0.8177, 0.6325], ["Dy", 0.4718, 0.8411, 0.9336], ["O", 0.3705, 0.1802, 0.6312], ["O", 0.4138, 0.2152, 0.8694], ["O", 0.2451, 0.7353, 0.7059], ["Dy", 0.7748, 0.1934, 0.9332], ["Dy", 0.7001, 0.6804, 0.7259], ["Dy", 0.0264, 0.294, 0.8688], ["O", 0.3378, 0.945, 0.9187], ["Dy", 0.3058, 0.9337, 0.7264], ["Al", 0.699, 0.9698, 0.8761], ["Dy", 0.4615, 0.5208, 0.7851], ["O", 0.8418, 0.7494, 0.77], ["O", 0.5059, 0.1367, 0.738], ["O", 0.3861, 0.2954, 0.802], ["Dy", 0.823, 0.495, 0.6602], ["O", 0.3929, 0.6479, 0.8138], ["O", 0.086, 0.8201, 0.7402], ["O", 0.707, 0.9787, 0.9137], ["O", 0.1312, 0.561, 0.757], ["O", 0.6739, 0.9839, 0.7994], ["Dy", 0.793, 0.5355, 0.7852], ["O", 0.9977, 0.9854, 0.907], ["O", 0.3561, 0.6295, 0.9094], ["O", 0.6826, 0.6497, 0.9115], ["O", 0.1663, 0.3205, 0.6335], ["O", 0.5311, 0.3593, 0.918], ["Dy", 0.7428, 0.5164, 0.94], ["O", 0.5896, 0.3485, 0.6784], ["Dy", 0.064, 0.0416, 0.7234], ["O", 0.1792, 0.8529, 0.6359], ["O", 0.1336, 0.5076, 0.8551], ["O", 0.644, 0.5572, 0.8159], ["O", 0.3444, 0.6937, 0.6299], ["O", 0.1562, 0.2106, 0.8497], ["O", 0.9588, 0.4903, 0.9605], ["Dy", 0.9926, 0.3201, 0.7558], ["O", 0.8463, 0.408, 0.7473], ["Dy", 0.6483, 0.3495, 0.7229], ["Dy", 0.6925, 0.6386, 0.8639], ["Dy", 0.1142, 0.8691, 0.9202], ["O", 0.9676, 0.1036, 0.7632], ["O", 0.4981, 0.0863, 0.827], ["O", 0.227, 0.4052, 0.7801], ["Dy", 0.4376, 0.1452, 0.7793], ["O", 0.0033, 0.9779, 0.9613], ["O", 0.8536, 0.7059, 0.9617], ["Dy", 0.4285, 0.4856, 0.9274], ["Dy", 0.3651, 0.645, 0.8623], ["O", 0.6183, 0.6839, 0.6847], ["O", 0.218, 0.079, 0.7669], ["Dy", 0.0075, 0.6064, 0.7239], ["O", 0.2268, 0.0212, 0.6975], ["O", 0.9958, 0.4878, 0.6848], ["O", 0.8069, 0.1398, 0.8607], ["Dy", 0.3878, 0.9883, 0.8697], ["Dy", 0.096, 0.8506, 0.7843], ["Al", 0.3096, 0.2985, 0.8712], ["Dy", 0.1573, 0.1963, 0.7971], ["O", 0.0142, 0.6387, 0.8069], ["O", 0.2413, 0.3051, 0.9038], ["O", 0.2805, 0.7879, 0.8432], ["O", 0.5977, 0.1661, 0.9018], ["O", 0.9819, 0.9771, 0.6316], ["O", 0.0053, 0.5184, 0.6317], ["Dy", 0.1297, 0.532, 0.9333], ["Dy", 0.4592, 0.1527, 0.9412], ["O", 0.9055, 0.7301, 0.8554], ["O", 0.6183, 0.8059, 0.9618], ["O", 0.8313, 0.6686, 0.636], ["O", 0.1619, 0.9089, 0.8746], ["O", 0.673, 0.3068, 0.9602], ["O", 0.3281, 0.9073, 0.7783], ["Dy", 0.2938, 0.5728, 0.7261], ["O", 0.8668, 0.8776, 0.7087], ["O", 0.1258, 0.3474, 0.7214], ["O", 0.0538, 0.6572, 0.9077], ["O", 0.0114, 0.9709, 0.812], ["Dy", 0.9963, 0.9532, 0.8598], ["O", 0.5062, 0.4669, 0.6302], ["Dy", 0.1852, 0.6722, 0.6591], ["O", 0.2844, 0.538, 0.6795], ["Dy", 0.7489, 0.1846, 0.8185], ["O", 0.2885, 0.1606, 0.9601], ["O", 0.207, 0.3902, 0.9592], ["O", 0.8092, 0.5742, 0.7049], ["Dy", 0.8272, 0.9211, 0.7874], ["O", 0.7619, 0.8665, 0.8612], ["Dy", 0.468, 0.6167, 0.6527], ["Dy", 0.0624, 0.6775, 0.8595], ["O", 0.553, 0.4993, 0.9636], ["O", 0.2992, 0.6984, 0.9619], ["Dy", 0.7994, 0.8533, 0.9357], ["O", 0.6736, 0.316, 0.7996], ["O", 0.8897, 0.1518, 0.9634], ["O", 0.6075, 0.4691, 0.7541], ["O", 0.7005, 0.4286, 0.8675], ["Al", 0.5228, 0.3256, 0.6444], ["Dy", 0.1521, 0.537, 0.8036], ["Dy", 0.1778, 0.0567, 0.6556], ["O", 0.063, 0.1301, 0.6824], ["Al", 0.5776, 0.301, 0.8889], ["O", 0.5397, 0.0256, 0.9615], ["Dy", 0.8142, 0.8345, 0.6619], ["Dy", 0.0898, 0.3359, 0.6748], ["O", 0.971, 0.3119, 0.8065], ["Dy", 0.5486, 0.3413, 0.8313], ["O", 0.4374, 0.4769, 0.8636], ["O", 0.4975, 0.6539, 0.7481], ["O", 0.5175, 0.8791, 0.8694], ["O", 0.9845, 0.3109, 0.9128]]}, "structure_after_r2scan": {"lattice_angstrom": [[9.567, 5.524, 0.0], [-9.567, 5.524, 0.0], [0.0, 0.0, 47.349]], "sites_fractional": [["Ga", 0.0027, 0.5018, 0.5945], ["Ga", 0.1648, 0.8316, 0.5965], ["Ga", 0.9982, 0.993, 0.5926], ["Ga", 0.1711, 0.3288, 0.5965], ["Ga", 0.3318, 0.6676, 0.5923], ["Ga", 0.3394, 0.1671, 0.5922], ["Ga", 0.5032, 0.4947, 0.5919], ["Ga", 0.6656, 0.8296, 0.5947], ["Ga", 0.4985, 0.9957, 0.5859], ["Ga", 0.6728, 0.3371, 0.5908], ["Ga", 0.8355, 0.6692, 0.597], ["Ga", 0.8379, 0.1655, 0.5856], ["N", 0.1665, 0.6677, 0.5793], ["N", 0.3327, 0.9972, 0.5792], ["N", 0.1685, 0.163, 0.5799], ["N", 0.3341, 0.4979, 0.5804], ["N", 0.5027, 0.832, 0.5783], ["N", 0.5032, 0.3305, 0.5774], ["N", 0.6689, 0.6656, 0.5799], ["N", 0.8315, 0.9958, 0.5789], ["N", 0.6686, 0.1647, 0.5788], ["N", 0.8383, 0.5043, 0.5795], ["N", 0.0001, 0.8285, 0.5795], ["N", 0.0052, 0.3336, 0.5801], ["Ga", 0.1663, 0.6677, 0.5386], ["Ga", 0.3302, 0.9989, 0.5375], ["Ga", 0.1666, 0.1666, 0.5387], ["Ga", 0.3332, 0.4992, 0.5388], ["Ga", 0.5005, 0.8311, 0.5371], ["Ga", 0.4998, 0.3333, 0.5371], ["Ga", 0.6681, 0.6662, 0.5388], ["Ga", 0.833, 0.997, 0.5373], ["Ga", 0.6667, 0.1678, 0.5363], ["Ga", 0.8355, 0.5031, 0.5386], ["Ga", 0.9997, 0.8311, 0.5388], ["Ga", 0.0038, 0.3366, 0.5379], ["N", 0.0, 0.5, 0.5242], ["N", 0.1667, 0.8333, 0.5242], ["N", 0.0, 0.0, 0.5242], ["N", 0.1667, 0.3333, 0.5242], ["N", 0.3333, 0.6667, 0.5242], ["N", 0.3333, 0.1667, 0.5242], ["N", 0.5, 0.5, 0.5242], ["N", 0.6667, 0.8333, 0.5242], ["N", 0.5, 0.0, 0.5242], ["N", 0.6667, 0.3333, 0.5242], ["N", 0.8333, 0.6667, 0.5242], ["N", 0.8333, 0.1667, 0.5242], ["Ga", 0.0, 0.5, 0.4829], ["Ga", 0.1667, 0.8333, 0.4829], ["Ga", 0.0, 0.0, 0.4829], ["Ga", 0.1667, 0.3333, 0.4829], ["Ga", 0.3333, 0.6667, 0.4829], ["Ga", 0.3333, 0.1667, 0.4829], ["Ga", 0.5, 0.5, 0.4829], ["Ga", 0.6667, 0.8333, 0.4829], ["Ga", 0.5, 0.0, 0.4829], ["Ga", 0.6667, 0.3333, 0.4829], ["Ga", 0.8333, 0.6667, 0.4829], ["Ga", 0.8333, 0.1667, 0.4829], ["N", 0.1667, 0.6667, 0.4694], ["N", 0.3333, 1.0, 0.4694], ["N", 0.1667, 0.1667, 0.4694], ["N", 0.3333, 0.5, 0.4694], ["N", 0.5, 0.8333, 0.4694], ["N", 0.5, 0.3333, 0.4694], ["N", 0.6667, 0.6667, 0.4694], ["N", 0.8333, 1.0, 0.4694], ["N", 0.6667, 0.1667, 0.4694], ["N", 0.8333, 0.5, 0.4694], ["N", 0.0, 0.8333, 0.4694], ["N", 1.0, 0.3333, 0.4694], ["Ga", 0.1667, 0.6667, 0.428], ["Ga", 0.3333, 1.0, 0.428], ["Ga", 0.1667, 0.1667, 0.428], ["Ga", 0.3333, 0.5, 0.428], ["Ga", 0.5, 0.8333, 0.428], ["Ga", 0.5, 0.3333, 0.428], ["Ga", 0.6667, 0.6667, 0.428], ["Ga", 0.8333, 1.0, 0.428], ["Ga", 0.6667, 0.1667, 0.428], ["Ga", 0.8333, 0.5, 0.428], ["Ga", 0.0, 0.8333, 0.428], ["Ga", 1.0, 0.3333, 0.428], ["N", 0.0, 0.5, 0.4145], ["N", 0.1667, 0.8333, 0.4145], ["N", 0.0, 0.0, 0.4145], ["N", 0.1667, 0.3333, 0.4145], ["N", 0.3333, 0.6667, 0.4145], ["N", 0.3333, 0.1667, 0.4145], ["N", 0.5, 0.5, 0.4145], ["N", 0.6667, 0.8333, 0.4145], ["N", 0.5, 0.0, 0.4145], ["N", 0.6667, 0.3333, 0.4145], ["N", 0.8333, 0.6667, 0.4145], ["N", 0.8333, 0.1667, 0.4145], ["Ga", 0.0, 0.5, 0.3732], ["Ga", 0.1667, 0.8333, 0.3732], ["Ga", 0.0, 0.0, 0.3732], ["Ga", 0.1667, 0.3333, 0.3732], ["Ga", 0.3333, 0.6667, 0.3732], ["Ga", 0.3333, 0.1667, 0.3732], ["Ga", 0.5, 0.5, 0.3732], ["Ga", 0.6667, 0.8333, 0.3732], ["Ga", 0.5, 0.0, 0.3732], ["Ga", 0.6667, 0.3333, 0.3732], ["Ga", 0.8333, 0.6667, 0.3732], ["Ga", 0.8333, 0.1667, 0.3732], ["N", 0.1667, 0.6667, 0.3596], ["N", 0.3333, 1.0, 0.3596], ["N", 0.1667, 0.1667, 0.3596], ["N", 0.3333, 0.5, 0.3596], ["N", 0.5, 0.8333, 0.3596], ["N", 0.5, 0.3333, 0.3596], ["N", 0.6667, 0.6667, 0.3596], ["N", 0.8333, 1.0, 0.3596], ["N", 0.6667, 0.1667, 0.3596], ["N", 0.8333, 0.5, 0.3596], ["N", 0.0, 0.8333, 0.3596], ["N", 1.0, 0.3333, 0.3596], ["H", 0.3333, 1.0, 0.3381], ["H", 0.1667, 0.1667, 0.3381], ["H", 0.3333, 0.5, 0.3381], ["H", 0.5, 0.8333, 0.3381], ["H", 0.6667, 0.6667, 0.3381], ["H", 0.6667, 0.1667, 0.3381], ["H", 0.8333, 0.5, 0.3381], ["H", 0.0, 0.8333, 0.3381], ["H", 1.0, 0.3333, 0.3381], ["Ga", 0.9879, 0.4977, 0.9986], ["Ga", 0.1678, 0.8333, 0.0071], ["Ga", 0.996, 0.9981, 0.9991], ["Ga", 0.1724, 0.3486, 0.9979], ["Ga", 0.3289, 0.6721, 0.9982], ["Ga", 0.32, 0.1703, 0.9987], ["Ga", 0.5065, 0.5029, 0.0003], ["Ga", 0.6554, 0.8286, 0.9994], ["Ga", 0.5081, 0.0039, 0.9995], ["Ga", 0.6647, 0.3288, 0.9995], ["Ga", 0.8344, 0.6743, 0.9998], ["Ga", 0.8424, 0.1651, 0.0004], ["N", 0.1588, 0.6621, 0.014], ["N", 0.3355, 0.0055, 0.0118], ["N", 0.1584, 0.1726, 0.0129], ["N", 0.3396, 0.5093, 0.0125], ["N", 0.4935, 0.8343, 0.014], ["N", 0.4953, 0.3276, 0.013], ["N", 0.6684, 0.6709, 0.0143], ["N", 0.8279, 0.9923, 0.0137], ["N", 0.6741, 0.1684, 0.0136], ["N", 0.8253, 0.5016, 0.0132], ["N", 0.0025, 0.8365, 0.0144], ["N", 0.0032, 0.3397, 0.0131], ["Ga", 0.1656, 0.6637, 0.0553], ["Ga", 0.336, 0.0031, 0.0548], ["Ga", 0.1651, 0.168, 0.0542], ["Ga", 0.3342, 0.5012, 0.054], ["Ga", 0.4993, 0.8331, 0.0546], ["Ga", 0.4998, 0.3327, 0.0543], ["Ga", 0.6669, 0.6676, 0.0548], ["Ga", 0.832, 0.9984, 0.0545], ["Ga", 0.6685, 0.1674, 0.0546], ["Ga", 0.8321, 0.5002, 0.0543], ["Ga", 0.9983, 0.8336, 0.0556], ["Ga", 0.001, 0.3343, 0.0542], ["N", 0.0, 0.5, 0.0684], ["N", 0.1667, 0.8333, 0.0684], ["N", 0.0, 0.0, 0.0684], ["N", 0.1667, 0.3333, 0.0684], ["N", 0.3333, 0.6667, 0.0684], ["N", 0.3333, 0.1667, 0.0684], ["N", 0.5, 0.5, 0.0684], ["N", 0.6667, 0.8333, 0.0684], ["N", 0.5, 0.0, 0.0684], ["N", 0.6667, 0.3333, 0.0684], ["N", 0.8333, 0.6667, 0.0684], ["N", 0.8333, 0.1667, 0.0684], ["Ga", 0.0, 0.5, 0.1097], ["Ga", 0.1667, 0.8333, 0.1097], ["Ga", 0.0, 0.0, 0.1097], ["Ga", 0.1667, 0.3333, 0.1097], ["Ga", 0.3333, 0.6667, 0.1097], ["Ga", 0.3333, 0.1667, 0.1097], ["Ga", 0.5, 0.5, 0.1097], ["Ga", 0.6667, 0.8333, 0.1097], ["Ga", 0.5, 0.0, 0.1097], ["Ga", 0.6667, 0.3333, 0.1097], ["Ga", 0.8333, 0.6667, 0.1097], ["Ga", 0.8333, 0.1667, 0.1097], ["N", 0.1667, 0.6667, 0.1232], ["N", 0.3333, 1.0, 0.1232], ["N", 0.1667, 0.1667, 0.1232], ["N", 0.3333, 0.5, 0.1232], ["N", 0.5, 0.8333, 0.1232], ["N", 0.5, 0.3333, 0.1232], ["N", 0.6667, 0.6667, 0.1232], ["N", 0.8333, 1.0, 0.1232], ["N", 0.6667, 0.1667, 0.1232], ["N", 0.8333, 0.5, 0.1232], ["N", 0.0, 0.8333, 0.1232], ["N", 1.0, 0.3333, 0.1232], ["Ga", 0.1667, 0.6667, 0.1646], ["Ga", 0.3333, 1.0, 0.1646], ["Ga", 0.1667, 0.1667, 0.1646], ["Ga", 0.3333, 0.5, 0.1646], ["Ga", 0.5, 0.8333, 0.1646], ["Ga", 0.5, 0.3333, 0.1646], ["Ga", 0.6667, 0.6667, 0.1646], ["Ga", 0.8333, 1.0, 0.1646], ["Ga", 0.6667, 0.1667, 0.1646], ["Ga", 0.8333, 0.5, 0.1646], ["Ga", 0.0, 0.8333, 0.1646], ["Ga", 1.0, 0.3333, 0.1646], ["N", 0.0, 0.5, 0.1781], ["N", 0.1667, 0.8333, 0.1781], ["N", 0.0, 0.0, 0.1781], ["N", 0.1667, 0.3333, 0.1781], ["N", 0.3333, 0.6667, 0.1781], ["N", 0.3333, 0.1667, 0.1781], ["N", 0.5, 0.5, 0.1781], ["N", 0.6667, 0.8333, 0.1781], ["N", 0.5, 0.0, 0.1781], ["N", 0.6667, 0.3333, 0.1781], ["N", 0.8333, 0.6667, 0.1781], ["N", 0.8333, 0.1667, 0.1781], ["Ga", 0.0, 0.5, 0.2194], ["Ga", 0.1667, 0.8333, 0.2194], ["Ga", 0.0, 0.0, 0.2194], ["Ga", 0.1667, 0.3333, 0.2194], ["Ga", 0.3333, 0.6667, 0.2194], ["Ga", 0.3333, 0.1667, 0.2194], ["Ga", 0.5, 0.5, 0.2194], ["Ga", 0.6667, 0.8333, 0.2194], ["Ga", 0.5, 0.0, 0.2194], ["Ga", 0.6667, 0.3333, 0.2194], ["Ga", 0.8333, 0.6667, 0.2194], ["Ga", 0.8333, 0.1667, 0.2194], ["N", 0.1667, 0.6667, 0.2329], ["N", 0.3333, 1.0, 0.2329], ["N", 0.1667, 0.1667, 0.2329], ["N", 0.3333, 0.5, 0.2329], ["N", 0.5, 0.8333, 0.2329], ["N", 0.5, 0.3333, 0.2329], ["N", 0.6667, 0.6667, 0.2329], ["N", 0.8333, 1.0, 0.2329], ["N", 0.6667, 0.1667, 0.2329], ["N", 0.8333, 0.5, 0.2329], ["N", 0.0, 0.8333, 0.2329], ["N", 1.0, 0.3333, 0.2329], ["H", 0.3333, 1.0, 0.2545], ["H", 0.1667, 0.1667, 0.2545], ["H", 0.3333, 0.5, 0.2545], ["H", 0.5, 0.8333, 0.2545], ["H", 0.6667, 0.6667, 0.2545], ["H", 0.6667, 0.1667, 0.2545], ["H", 0.8333, 0.5, 0.2545], ["H", 0.0, 0.8333, 0.2545], ["H", 1.0, 0.3333, 0.2545], ["Dy", 0.0773, 0.1768, 0.9381], ["Dy", 0.4303, 0.8692, 0.8073], ["O", 0.6704, 0.3324, 0.6288], ["O", 0.6491, 0.819, 0.6327], ["Dy", 0.4666, 0.8399, 0.9317], ["O", 0.3668, 0.1765, 0.631], ["O", 0.399, 0.2112, 0.869], ["O", 0.2371, 0.745, 0.7052], ["Dy", 0.7664, 0.1941, 0.9332], ["Dy", 0.6894, 0.6825, 0.7262], ["Dy", 0.0165, 0.2936, 0.8689], ["O", 0.3259, 0.9421, 0.9187], ["Dy", 0.2795, 0.9475, 0.7234], ["Al", 0.6888, 0.9685, 0.8768], ["Dy", 0.4462, 0.5183, 0.7846], ["O", 0.827, 0.7469, 0.7698], ["O", 0.4818, 0.1408, 0.7361], ["O", 0.3693, 0.2934, 0.8014], ["Dy", 0.8146, 0.4975, 0.6608], ["O", 0.3784, 0.646, 0.8127], ["O", 0.0693, 0.8209, 0.7387], ["O", 0.7067, 0.9831, 0.9142], ["O", 0.1183, 0.5593, 0.7556], ["O", 0.6574, 0.9807, 0.7988], ["Dy", 0.7786, 0.5336, 0.7855], ["O", 0.9875, 0.9839, 0.9061], ["O", 0.3443, 0.6228, 0.9092], ["O", 0.6774, 0.6486, 0.9109], ["O", 0.1676, 0.3018, 0.6345], ["O", 0.5146, 0.3548, 0.9178], ["Dy", 0.7251, 0.5134, 0.9395], ["O", 0.5838, 0.3491, 0.678], ["Dy", 0.0414, 0.0703, 0.721], ["O", 0.1731, 0.8454, 0.6346], ["O", 0.1231, 0.5072, 0.8542], ["O", 0.6282, 0.5512, 0.8154], ["O", 0.3419, 0.6933, 0.63], ["O", 0.142, 0.2085, 0.8486], ["O", 0.9566, 0.49, 0.9607], ["Dy", 0.9786, 0.3234, 0.7554], ["O", 0.8328, 0.4099, 0.7468], ["Dy", 0.6365, 0.3523, 0.7231], ["Dy", 0.6794, 0.634, 0.8635], ["Dy", 0.1038, 0.8667, 0.9191], ["O", 0.9506, 0.1079, 0.7629], ["O", 0.4875, 0.081, 0.827], ["O", 0.2112, 0.4043, 0.7782], ["Dy", 0.4199, 0.1439, 0.7781], ["O", 0.9957, 0.9766, 0.9609], ["O", 0.8472, 0.7032, 0.9612], ["Dy", 0.4064, 0.4746, 0.928], ["Dy", 0.355, 0.644, 0.862], ["O", 0.6141, 0.691, 0.6846], ["O", 0.201, 0.0805, 0.7655], ["Dy", 0.9963, 0.6098, 0.7239], ["O", 0.1991, 0.0455, 0.6958], ["O", 0.991, 0.4985, 0.6852], ["O", 0.7964, 0.1357, 0.8602], ["Dy", 0.3787, 0.9866, 0.8698], ["Dy", 0.0773, 0.8522, 0.7827], ["Al", 0.2956, 0.2954, 0.8702], ["Dy", 0.1417, 0.1962, 0.7964], ["O", 0.0052, 0.6406, 0.8054], ["O", 0.2238, 0.3004, 0.9026], ["O", 0.2756, 0.7888, 0.8431], ["O", 0.5854, 0.1645, 0.9014], ["O", 0.974, 0.9712, 0.6302], ["O", 0.0051, 0.4999, 0.6328], ["Dy", 0.1222, 0.5328, 0.9322], ["Dy", 0.4504, 0.1482, 0.941], ["O", 0.8932, 0.7282, 0.8539], ["O", 0.6136, 0.8077, 0.9614], ["O", 0.8285, 0.6699, 0.6361], ["O", 0.1495, 0.9063, 0.8737], ["O", 0.6641, 0.3053, 0.96], ["O", 0.3099, 0.9104, 0.7772], ["Dy", 0.2797, 0.5729, 0.7252], ["O", 0.85, 0.8866, 0.7108], ["O", 0.1038, 0.3359, 0.7191], ["O", 0.048, 0.6567, 0.9064], ["O", 0.9933, 0.9708, 0.8108], ["Dy", 0.9811, 0.9504, 0.8589], ["O", 0.5025, 0.4643, 0.6305], ["Dy", 0.1827, 0.68, 0.6589], ["O", 0.2746, 0.5365, 0.6789], ["Dy", 0.7336, 0.18, 0.8184], ["O", 0.283, 0.1625, 0.96], ["O", 0.2031, 0.3878, 0.9586], ["O", 0.7974, 0.5771, 0.7044], ["Dy", 0.8118, 0.9217, 0.7859], ["O", 0.7458, 0.8613, 0.8615], ["Dy", 0.4648, 0.6159, 0.6529], ["Dy", 0.0544, 0.6795, 0.8586], ["O", 0.5446, 0.5008, 0.9631], ["O", 0.2957, 0.6975, 0.9612], ["Dy", 0.7923, 0.8501, 0.9352], ["O", 0.6562, 0.3099, 0.7985], ["O", 0.8853, 0.155, 0.9631], ["O", 0.5957, 0.47, 0.754], ["O", 0.6842, 0.425, 0.8669], ["Al", 0.5187, 0.3213, 0.6441], ["Dy", 0.1381, 0.5356, 0.8033], ["Dy", 0.1616, 0.0963, 0.6536], ["O", 0.005, 0.124, 0.6783], ["Al", 0.5624, 0.2981, 0.8885], ["O", 0.5333, 0.0227, 0.9608], ["Dy", 0.8126, 0.8472, 0.6635], ["Dy", 0.0703, 0.3473, 0.6726], ["O", 0.9561, 0.3139, 0.8055], ["Dy", 0.5331, 0.3357, 0.8306], ["O", 0.4227, 0.4735, 0.8627], ["O", 0.481, 0.648, 0.7467], ["O", 0.5036, 0.8749, 0.8746], ["O", 0.9755, 0.3111, 0.9128]]}, "definitions": "The barrier for holes is the channel's valence edge less the insulator's, and that for electrons is the insulator's conduction edge less the channel's. By our own rule, the glass's valence edge passes over one filled level for every 20 anions, which in oxides usually puts it 0.2 to 0.7 eV under the highest, and with nitrogen can put it further. Its conduction edge passes over up to as many empty levels that are spread over fewer than ten atoms.", "run_times": ["r²SCAN and HSE06 on the channel's crystal in our DFT code (4 atoms): 11 s on 16 vCPUs (Intel Xeon).", "melt, quench and vibrations of the glass with PET-MAD, 6 runs (100 atoms): 1,409 to 1,731 s each on 4 vCPUs (AMD EPYC).", "r²SCAN relaxation of the glass in our DFT code, 6 runs (100 atoms): 188 to 590 s each on 16 vCPUs (Intel Xeon).", "levels of the glass in our DFT code, once with HSE06 and twice with dielectric-dependent PBE0, 6 runs (100 atoms): 332 to 655 s each on 16 vCPUs (Intel Xeon).", "melt and quench of the insulator on the channel with PET-MAD, 10 runs (282 atoms): 509 to 1,681 s each on 16 vCPUs (AMD EPYC, Intel Xeon).", "r²SCAN relaxation of the stack in our DFT code, 10 runs (372 atoms): 455 to 1,634 s each on 16 vCPUs (Intel Xeon)."]}